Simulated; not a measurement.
{"what": "The passage of one Mn atom through graphene with a single C vacancy whose 3 rim atoms are replaced by N.", "series": ["Metals through graphene with a single C vacancy whose 3 rim atoms are replaced by N (the metal changes)", "Mn through openings in graphene (the opening changes)"], "method": "Plane-wave PAW DFT in our DFT code, with a smooth cutoff about 510 eV, Gaussian smearing of 0.05 eV, a dipole correction and a search for lower electronic states at each minimum and top. Structures, and every value that names no other method, are from r²SCAN+rVV10 on a shifted 2×2 k-mesh, at its own lattice constant. The values of HSE06+rVV10, rev-vdW-DF2, RPBE are single points at those structures, and not their own minima or saddles. HSE06's rVV10 has our DFT code's own fitted damping. RPBE has no dispersion. Each value under energies includes the change that r²SCAN+rVV10 gave on a shifted 4×4 k-mesh. The periodic cell is neutral, with one guest, and the sheet free-standing, with no substrate, metal film or field. Energies are static, with no zero-point or thermal terms, and with collinear spin and no spin–orbit coupling.", "search": "The learned potential PET-MAD-S 1.6 proposed the structures: it dropped the atom on up to ten spots of each face (or of one, where they're alike) and put it at 16 random places in the sheet, all within 2.3 Å of the defect's middle, and relaxed 1 way through, of which 1 had its minima relaxed in DFT. The minima and tops given here were then relaxed in r²SCAN+rVV10, with every atom free and the cell fixed, the tops by a climbing elastic band. The atom was also dropped into the widest channel in r²SCAN+rVV10 itself. The path is the lowest over all those hops, which may be joined through copies by symmetry. Hops that looked far lower than the highest weren't climbed. No path was tried on which the atom stays behind in place of one of the sheet's, so a lower route may exist.", "lab_check": "The barriers are unchecked, as we found no measured one for a metal's passage through a known opening. Against related measurements, mostly on supported sheets or bulk crystals, r²SCAN+rVV10 missed two of our marks. Taking a top under the free atom's energy plus 0.3 eV as passable, it gave 4 of 5 reported outcomes (3 of them inferred with DFT's help), but not the only one that was blocked, Au at bilayer silica. For K on graphene it gave a binding 46% (0.46 eV) stronger, and a height just over 7% lower, than those on graphite, against marks of 25% and 7%. It met our marks on 6 bond lengths in graphene's holes (1.2% off on average; 4 are EXAFS fits of N-doped carbon powders) and on adatoms' sites and magnetism (5 of 6 right, but not Co's site).", "known_errors": "The search can miss a lower path or minimum. A second one, with other random starts and twice the effort, moved 5 of 58 random cases' barriers by over 0.1 eV: one down by 0.4 eV (53%), and four up by 8 to 14%. Another learned potential led DFT to a barrier over 0.1 eV lower in 2 of 27 (by 4 to 5%), and to such a deeper minimum in 1 of 28 (by 7% of its binding). Cells about twice as large moved 10 barriers by 0.05 eV on average (1.5% of their mean, but 45% of the smallest), and their binding energies by up to 7%, though the cases that depend most on the k-mesh weren't among them. In 4 cases VASP, on the same structures, differed by up to 0.02 eV in the barrier (at most 8%) and up to 0.13 eV in the binding energy (29% of that one).", "definitions": "A minimum counts if the guest has pulled none of the sheet's atoms from its place and lies within 3.1 Å of the defect's axis, or else only where no other was found. A landing is the lowest such one that an atom dropped from that side relaxed into, which can lie within the sheet, or at which the proposed paths stopped at over 0.5 Å from the middle on that side, if the way from there has the same top. A barrier is the path's top over that landing, so it leaves out the energy to get away again afterwards. The binding energy is the free atom's and the empty sheet's, less that of the deepest minimum that counts, which needn't lie on the path. A height is over the sheet's middle plane, as that lies about the atom. The solid metal is Mn started in its antiferromagnetic γ form, which in r²SCAN+rVV10 slides to bcc.", "empty_sheet": {"cell": "N3C68", "unstrained_lattice_constant_A": 2.455, "faces_are_alike": true, "widest_straight_channel_radius_to_the_nuclei_A": 1.5, "buckling_A": 0.37, "cell_moment_muB": {"r²SCAN+rVV10": 1.0, "HSE06+rVV10": 1.0, "rev-vdW-DF2": 0.68, "RPBE": 0.87}, "work_function_of_the_upper_face_eV": 4.62, "about": "This is the lowest form that was found from starts near the plain cut. One whose atoms have hopped to other sites could be lower.", "largest_move_as_the_opening_relaxed_A": 0.21}, "free_atom_moment_muB": {"r²SCAN+rVV10": 5.0, "HSE06+rVV10": 5.0, "rev-vdW-DF2": 5.0, "RPBE": 5.0}, "outcome": "In r²SCAN+rVV10 the cell's moment is 6 μB at the upper landing and 2 at the top, so the barrier assumes that the spin changes freely on the way. In r²SCAN+rVV10 the opening holds the atom 3.8 eV more tightly than the perfect sheet does, so getting away costs more than passing.", "energies": {"barrier_from_above_eV": {"r²SCAN+rVV10": 2.46, "HSE06+rVV10": 3.0, "rev-vdW-DF2": 1.78, "RPBE": 2.05}, "binding_energy_eV": {"r²SCAN+rVV10": 4.24, "HSE06+rVV10": 3.89, "rev-vdW-DF2": 3.93, "RPBE": 3.31}, "top_over_the_free_atom_eV": {"r²SCAN+rVV10": -1.78, "HSE06+rVV10": -0.9, "rev-vdW-DF2": -2.15, "RPBE": -1.26}, "deepest_minimum_over_the_solid_metal_eV": {"r²SCAN+rVV10": -0.79}, "top_over_the_solid_metal_eV": {"r²SCAN+rVV10": 1.67}, "deepest_minimum_over_an_adatom_on_the_perfect_sheet_eV": {"r²SCAN+rVV10": -3.83, "HSE06+rVV10": -3.86, "rev-vdW-DF2": -3.73, "RPBE": -3.55}, "top_over_an_adatom_on_the_perfect_sheet_eV": {"r²SCAN+rVV10": -1.37, "HSE06+rVV10": -0.86, "rev-vdW-DF2": -1.95, "RPBE": -1.49}}, "agreement": {"barrier_from_above": "The 4 functionals span 1.22 eV (50% of r²SCAN+rVV10's value), and agree on the sign.", "binding_energy": "The 4 functionals span 0.93 eV (22% of r²SCAN+rVV10's value), and agree on the sign.", "top_over_the_free_atom": "The 4 functionals span 1.25 eV (70% of r²SCAN+rVV10's value), and agree on the sign."}, "rates": {"about": "log₁₀ of the passages a second of an atom at the upper landing, by Arrhenius's law with an assumed, and not calculated, attempt frequency of 10¹³ per second. It leaves out getting away on the far side, and the atom's leaving by easier ways.", "at_100_C": {"r²SCAN+rVV10": -20.2, "HSE06+rVV10": -27.5, "rev-vdW-DF2": -11.0, "RPBE": -14.7, "spread_in_decades": 16.5}, "at_400_C": {"r²SCAN+rVV10": -5.4, "HSE06+rVV10": -9.5, "rev-vdW-DF2": -0.3, "RPBE": -2.3, "spread_in_decades": 9.1}}, "landing_from_above": {"height_A": 1.51, "nearest_neighbours_A": {"N": [2.06, 2.06, 2.06]}, "guest_hirshfeld_moment_muB": 5.21, "guest_bader_charge_e": 0.88, "largest_move_of_a_sheet_atom_A": 0.53, "cell_moment_muB": {"r²SCAN+rVV10": 5.74, "HSE06+rVV10": 5.76, "rev-vdW-DF2": 5.39, "RPBE": 5.42}, "work_function_of_the_upper_face_eV": 3.9}, "top_of_the_path": {"height_A": -0.0, "nearest_neighbours_A": {"N": [1.75, 1.75, 1.77], "C": [2.31, 2.32]}, "guest_hirshfeld_moment_muB": 2.83, "guest_bader_charge_e": 1.34, "largest_move_of_a_sheet_atom_A": 0.84, "cell_moment_muB": {"r²SCAN+rVV10": 2.0, "HSE06+rVV10": 2.0, "rev-vdW-DF2": 2.0, "RPBE": 2.0}, "about_the_moments": "On the finer k-mesh r²SCAN+rVV10 gives the cell 2.22 μB, so these moments, and the splitting of any levels, come partly from the coarser one.", "work_function_of_the_upper_face_eV": 4.05, "energy_of_bending_the_sheet_alone_eV": 1.94}, "path": {"about": "From above to below, in r²SCAN+rVV10, without the finer mesh. Energies count from the landing from above, and the images' include the smearing's entropy.", "steps": [{"minimum_eV": 0.0, "height_A": 1.51, "nearest_neighbours_A": {"N": [2.06, 2.06, 2.06]}}, {"hop": "climbed", "top_eV": 2.39, "images_height_A": [1.51, 1.43, 1.02, -0.0, -1.01, -1.44, -1.51], "images_eV": [0.0, 0.16, 0.86, 2.4, 0.89, 0.17, 0.0], "images_cell_moment_muB": [5.7, 5.7, 4.9, 2.0, 4.1, 5.7, 5.7]}, {"minimum_eV": 0.0, "height_A": -1.51, "nearest_neighbours_A": {"N": [2.06, 2.06, 2.06]}}], "crosses_this_far_from_the_axis_A": 0.2}, "structures": {"about": "Cartesian positions in Å, from r²SCAN+rVV10, of the guest and of 24 of the sheet's atoms about its way.", "cell": [[14.728, 0.0, 0.0], [-7.364, 12.755, 0.0], [0.0, 0.0, 14.0]], "empty": ["N 1.30 -0.75 -0.04", "C -1.17 2.14 -0.05", "N -0.01 1.50 -0.17", "C -1.22 3.56 -0.01", "C 1.27 -2.08 0.02", "C 2.47 -2.84 0.02", "C 2.44 -0.06 -0.05", "C 3.70 -0.72 -0.03", "C 1.16 2.13 -0.10", "C 2.41 1.39 -0.09", "C 0.00 4.27 -0.02", "C 1.22 3.56 -0.03", "C 3.70 -2.13 0.00", "C 3.64 2.10 -0.06", "C -3.69 -0.72 0.01", "C -3.69 -2.13 0.02", "C -2.47 -2.83 0.03", "C -2.44 -0.05 0.07", "N -1.30 -0.74 0.20", "C -3.65 2.10 0.01", "C -2.41 1.39 0.01", "C 0.00 -4.20 0.05", "C -1.26 -2.08 0.10", "C 0.00 -2.78 0.07"], "landing_from_above": ["Mn 0.00 0.00 1.73", "N 1.33 -0.77 0.36", "C -1.19 2.16 0.18", "N 0.00 1.54 0.36", "C -1.23 3.56 0.01", "C 1.27 -2.11 0.18", "C 2.47 -2.84 0.02", "C 2.46 -0.05 0.18", "C 3.70 -0.72 0.02", "C 1.19 2.16 0.18", "C 2.42 1.40 0.18", "C 0.00 4.27 -0.03", "C 1.23 3.56 0.01", "C 3.69 -2.13 -0.02", "C 3.65 2.11 0.06", "C -3.70 -0.72 0.01", "C -3.69 -2.13 -0.03", "C -2.47 -2.84 0.01", "C -2.46 -0.05 0.18", "N -1.33 -0.77 0.36", "C -3.65 2.11 0.06", "C -2.42 1.40 0.18", "C 0.00 -4.22 0.06", "C -1.27 -2.11 0.18", "C 0.00 -2.79 0.18"], "top_of_the_path": ["Mn 0.21 0.12 0.00", "N 1.44 -0.85 0.78", "C -1.24 2.22 -0.49", "N -0.02 1.68 -0.77", "C -1.25 3.60 -0.30", "C 1.30 -2.18 0.49", "C 2.50 -2.89 0.30", "C 2.50 -0.06 0.29", "C 3.72 -0.73 0.16", "C 1.20 2.19 -0.28", "C 2.38 1.38 0.00", "C -0.01 4.29 -0.23", "C 1.23 3.59 -0.16", "C 3.71 -2.15 0.22", "C 3.64 2.10 0.00", "C -3.69 -0.71 -0.13", "C -3.69 -2.13 0.00", "C -2.46 -2.84 0.13", "C -2.47 -0.03 -0.20", "N -1.33 -0.77 0.00", "C -3.67 2.12 -0.26", "C -2.43 1.41 -0.35", "C 0.00 -4.24 0.26", "C -1.26 -2.13 0.20", "C 0.01 -2.81 0.35"]}, "run_times": ["relaxation with r²SCAN+rVV10 in our DFT code (2 atoms): 4 s on 8 vCPUs (AMD EPYC).", "starting structures, relaxed by the learned potential PET-MAD-S 1.6 (71 atoms): 63 s on 4 vCPUs (AMD EPYC).", "r²SCAN+rVV10 relaxations in our DFT code, with searches for lower electronic states, 8 runs (71 to 72 atoms): 146 to 413 s each on 16 vCPUs (AMD EPYC, Intel Xeon).", "a search for resting places and paths, by the learned potential PET-MAD-S 1.6 (72 atoms): 202 s on 8 vCPUs (AMD EPYC).", "r²SCAN+rVV10 climbing elastic band in our DFT code, with a search for lower electronic states at its top (72 atoms): 1,414 s on 16 vCPUs (AMD EPYC).", "single points in our DFT code, with searches for lower electronic states, by r²SCAN+rVV10, rev-vdW-DF2, RPBE, 4 runs (1 to 72 atoms): 64 to 919 s each on 16 vCPUs (AMD EPYC, Intel Xeon).", "HSE06+rVV10 single point in our DFT code, started from r²SCAN+rVV10's, with searches for lower electronic states, 4 runs (1 to 72 atoms): 12 to 43 s each on one H200.", "single points in our DFT code, with searches for lower electronic states, by r²SCAN+rVV10 (71 atoms): 126 s on 16 vCPUs (Intel Xeon).", "r²SCAN+rVV10 relaxation of the solid metal in our DFT code (2 atoms): 24 s on 8 vCPUs (AMD EPYC)."]}